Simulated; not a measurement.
{"formula": "YTaO4", "space_group": "I4_1/a", "property": "point defect", "of": {"defect": "O vacancy"}, "method": {"name": "HSE06 supercell at one k-point, with the atoms held where r²SCAN left them after a search in PBEsol, and corrected for its size", "program": "VASP 6.6.1, with our DFT code for the band gap and the permittivities, and pydefect 0.10.1 for the correction", "known_error": "Seven anion vacancies' levels were 0.5 eV from measured ones on average."}, "notes": ["Charges from +2 to −4 were calculated, in a supercell of 60 atoms whose images lie 9.9 Å apart. There, at one mean-value k-point, away from Γ, VASP relaxed 14 defect structures with PBEsol, and then, with r²SCAN, the best at each charge that the defect held. A relaxation stops, often at its first step in the second functional, once it is predicted to gain under 4 meV more in the first or 8 meV in the second, and that gain is counted. One that runs out of steps may have up to 50 meV left. The size correction (after Kumagai and Oba) uses a static permittivity of 15 to 21 by axis.", "In such a compound of Ta, HSE06's gap may be too wide as well as too narrow, and the levels' depths err with it.", "The remaining notes are on the crystal's structure and ground state.", "In a wide-gap oxide of Ti, V, Nb, Ta, Mo or W, the gap in r²SCAN is typically 0 to 15% below the measured edge of absorption, by our tests."], "caution": "Some of these results are doubtful; see the notes after them.", "structure": {"origin_choice": 2, "cell": {"a": 5.198, "c": 10.96}, "sites": [["Y", "4a", 0, 0.25, 0.125], ["Ta", "4b", 0, 0.25, 0.625], ["O", "16f", 0.1793, 0.0015, 0.7156]], "relaxed_in": "r²SCAN", "starting_structure": "a guess, made by putting other elements into another crystal's structure, and relaxing or resizing it with learned potentials"}, "values": {"host_band_gap_eV": 6.06, "stable_charges": [2, 1, 0], "further_charges_may_be_stable": true, "transition_levels": [{"charges": "+2/+1", "above_valence_band_eV": 3.55, "below_conduction_band_eV": 2.5}, {"charges": "+1/0", "above_valence_band_eV": 4.03, "below_conduction_band_eV": 2.02}]}, "ground_state": {"method": "r²SCAN", "program": "our DFT code", "energy_above_hull_meV_per_atom": 15, "magnetic_order": "none"}, "notes_on_the_results": {"notes": ["VASP then ran HSE06 on seven of the defect's structures and on the perfect cell, with the atoms held. Those are the states that were stable in r²SCAN or might become so, and the hybrid hasn't tested any other charge. The valence-band top is the perfect cell's highest level, moved by r²SCAN's step from its k-point to the true top, and the gap of 6.1 eV is HSE06's by our DFT code. These values leave out spin–orbit coupling, which narrows the ground state's gap by 0.02 eV.", "The study in r²SCAN has these doubts. At a charge of −2, but for the move of the conduction-band bottom to HSE06's, electrons are bound hardly more deeply than in the perfect crystal, if at all, and may lie on the host. So that charge isn't counted. A charge more negative than −2 would be unusual for this defect, and isn't counted. Whether a charge more negative than 0 is stable isn't known, since that turns on an energy that this method can't give. The hybrid ran only on its structures, so a level beside a charge of −2 and −3 isn't settled here either.", "As the Fermi level rises through the gap, the defect's charge seems to go from +2 to +1, then 0, then −3, then −4. (+2/+1) lies 3.55 eV above the valence-band top and 2.50 eV below the conduction-band bottom. (+1/0) lies 4.03 eV above the valence-band top and 2.02 eV below the conduction-band bottom. (0/−3) isn't settled, and came out 5.35 eV above the valence-band top and 0.70 eV below the conduction-band bottom. It takes more than one electron at once, but there the charge −1 lies 0.02 eV higher and −2 lies 0.02 eV higher, so near that a negative U isn't shown. (−3/−4) isn't settled, and came out 5.38 eV above the valence-band top and 0.68 eV below the conduction-band bottom.", "Counting from the valence-band top, the study from r²SCAN's energies, in the same gap, has (+2/+1) at 3.45 eV; (+1/0) at 4.03 eV; (0/−2) at 5.31 eV; (−2/−3) at 5.35 eV; (−3/−4) at 5.40 eV. Not all of that study's levels are settled.", "At a charge of +2, its nearest Ta (at first 1.88 Å away) moves about 0.4 Å outwards. At a charge of +1, with one unpaired electron and 67% of the atoms' spin on one Ta, its nearest Ta (at first 1.88 Å away) moves by under 0.05 Å on average. At a charge of 0, its nearest Ta (at first 1.88 Å away) moves about 0.1 Å inwards. At a charge of −3, with one unpaired electron and 74% of the atoms' spin on one Ta, its nearest Ta (at first 1.88 Å away) moves about 0.35 Å inwards. At a charge of −4, its nearest Ta (at first 1.88 Å away) moves about 0.35 Å inwards.", "At a charge of −3 or −4 the defect has more electrons than its kind usually holds. The extra electrons may be trapped on the host's atoms beside it, and no run shows whether they would be lower if trapped far away.", "The remaining notes are on the crystal's structure and ground state.", "The crystal lies 15 meV per atom above another structure of this formula, a measured one (COD 1535553) in space group P2/c."]}, "run_times": {"this_property": ["Our DFT code, r²SCAN single point (12 atoms, 75 k-points): 7 s on 4 vCPUs (Intel Xeon).", "Our DFT code, HSE06 single point with band energies (12 atoms, 32 k-points, bands at 4 k-points): 28 s on 16 vCPUs (Intel Xeon).", "Our DFT code, r²SCAN single point with band energies (12 atoms, 128 k-points, bands at 4 k-points): 9 s on 4 vCPUs (Intel Xeon).", "Our DFT code, r²SCAN DFPT Γ-point phonons, permittivity and Born charges with their ground state (12 atoms, 75 k-points, further k-points of its own for the field's response): 15 s on 16 vCPUs (AMD EPYC).", "pydefect, finite-size charge corrections, 25 runs: 2 to 5 s each on 4 vCPUs, summing to 63 s.", "Its runs, timed or not, include those on the perfect crystal, and the semilocal search for the defect's structures."]}}